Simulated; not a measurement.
{"formula": "Ba3SrZn", "space_group": "P2_1/m", "property": "magnetic moments under pressure", "method": {"name": "r²SCAN, from cells of slightly less and more volume with the shape and atoms relaxed, at 0 K", "program": "dft", "known_error": "In our tests of r²SCAN on three strongly magnetic metals, the net moment's fall with pressure was within 12% of the measured one in two of them, but three times too small in YFe₂, and in 29 crystals whose d ln m/d ln V was 1 or more, another meta-GGA found no magnetic order in half, and typically differed by a factor of two in the rest."}, "caution": "Some of these results are doubtful; see the notes after them.", "values": {"log_moment_slope_with_log_volume": 0.3, "hydrostatic_bulk_modulus_GPa": 11.0}, "structure": {"cell": {"a": 10.555, "b": 4.578, "c": 11.251, "beta": 107.11}, "sites": [["Ba", "2e", 0.021, 0.25, 0.3133], ["Ba", "2e", 0.3188, 0.25, 0.8804], ["Ba", "2e", 0.7166, 0.25, 0.8196], ["Sr", "2e", 0.6375, 0.25, 0.429], ["Zn", "2e", 0.0449, 0.25, 0.9956]], "relaxed_in": "r²SCAN", "starting_structure": "a calculated one from the Alexandria database"}, "ground_state": {"method": "r²SCAN", "program": "dft", "energy_above_hull_meV_per_atom": 32, "magnetic_order": "antiferromagnetic"}, "notes_on_the_results": {"notes": ["With 2% less and more volume (steps of 0.02 in ln V), and the shape and atoms relaxed, in the same magnetic order, the pressure changes by +0.23 and −0.21 GPa, which is a bulk modulus of 11.0 GPa. Each 1% of volume changes a by 0.28%, b by 0.36% and c by 0.37%, and the angles too.", "The integral of the spin density's size, which is 0.52 μB per atom, changes by −0.70% when squeezed and by +0.50% when stretched, so d ln m/d ln V is 0.30.", "Its elastic constants didn't settle whether the structure is mechanically stable, and these results are for it with its symmetry kept.", "The remaining notes are on the crystal's structure and ground state.", "Started from a learned potential's guess instead, DFT relaxes the crystal into another form, with space group P2_1/m and 51.63 Å³ per atom, which is 8 meV per atom lower, and which the energy above the hull doesn't count.", "Only some starts reach its moments, and DFT often gives such a metal moments that the real one lacks, so this one's may not be real."]}, "run_times": {"this_property": ["r²SCAN relaxation in a fixed cell, 9 runs (20 atoms, 108 k-points, spin-polarised): from 2.1 min (1 step) to 9.9 min (5 steps) on 16 vCPUs (Intel Xeon), summing to 51 min."]}}